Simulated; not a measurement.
{"formula": "Pd4Cu3Ge", "space_group": "I4/mmm", "property": "relaxed structure and formation energy", "method": {"name": "r²SCAN", "program": "dft", "known_error": "On alloys and other crystals with few anions or none in our tests, it missed measured formation enthalpies by 0.05 eV per atom and volumes by 1.5% on average. Its competing phases and elements may have used any of our builds. Put on one zero, their energies agreed within 0.13 meV per atom in nine of ten, but about one magnetic run in fifty ended in another state."}, "notes": ["A learned potential took the relaxation's first steps, and DFT finished it. No distortion of lower symmetry was looked for, except any that an order of spins or orbitals brings, so the crystal may be unstable against one.", "The hull is built from a list of measured and predicted phases of these elements, in the same method. Most of those were relaxed by a learned potential and then loosely by DFT, which in a few left the potential's cell as it was.", "In our tests the cohesive energies of 22 transition metals missed by 0.4 eV per atom on average, and a compound carries its elements' errors in proportion.", "The states at the Fermi level are averaged over about 0.1 eV.", "A label such as Cu1 counts that element's sites, in the structure's order.", "The formation energy is relative to fcc Pd (ferromagnetic in r²SCAN, unlike the real metal; the moments lower that metal by about 10 meV per Pd atom), fcc Cu and diamond Ge.", "Our list of phases has no other structure of this formula, so none was compared."], "caution": "Some of these results are doubtful; see the notes after them.", "structure": {"cell": {"a": 4.319, "c": 11.569}, "sites": [["Pd", "8g", 0, 0.5, 0.1235], ["Cu", "2a", 0, 0, 0], ["Cu", "4e", 0, 0, 0.2471], ["Ge", "2b", 0, 0, 0.5]], "relaxed_in": "r²SCAN", "before_relaxation": {"source": "a calculated one from the Alexandria database", "space_group": "I4/mmm", "cell": {"a": 4.373, "c": 11.705}, "sites": [["Pd", "8g", 0, 0.5, 0.1233], ["Cu", "2a", 0, 0, 0], ["Cu", "4e", 0, 0, 0.2469], ["Ge", "2b", 0, 0, 0.5]]}}, "values": {"formation_energy_eV_per_atom": -0.269, "energy_above_hull_meV_per_atom": 17, "cohesive_energy_eV_per_atom": 4.26, "band_gap_eV": 0.0, "states_at_fermi_level_per_eV_per_atom": 0.29, "unenhanced_sommerfeld_coefficient_mJ_per_K2_per_mol_of_atoms": 0.69, "density_g_per_cm3": 10.6, "volume_Å3_per_atom": 13.49, "magnetic_order": "none", "dimensions_of_bonding": 3, "is_polar": false, "nearest_neighbours_Å": {"Pd–Cu": 2.59, "Pd–Ge": 2.59}, "neighbours": {"Pd": "6 Cu (4 at 2.59 and 2 at 2.63 Å), 2 Ge at 2.59 Å and 6 Pd (1 at 2.86, 1 at 2.93 and 4 at 3.05 Å)", "Cu1": "8 Pd at 2.59 Å, 2 Cu at 2.86 Å and 4 Ge at 3.05 Å", "Cu2": "8 Pd (4 at 2.59 and 4 at 2.63 Å), 5 Cu (1 at 2.86 and 4 at 3.05 Å) and 1 Ge at 2.93 Å", "Ge": "8 Pd at 2.59 Å and 6 Cu (2 at 2.93 and 4 at 3.05 Å)"}, "lowest_mixture_of_other_formulas": [{"formula": "Pd6Cu5Ge", "space_group": "Cmmm", "share_of_atoms": 0.643, "formation_energy_eV_per_atom": -0.249, "structure_is_from": "OQMD"}, {"formula": "Pd2Ge", "space_group": "P-62m", "share_of_atoms": 0.214, "formation_energy_eV_per_atom": -0.522, "structure_is_from": "the Materials Project"}, {"formula": "PdCu3", "space_group": "P4/mmm", "share_of_atoms": 0.143, "formation_energy_eV_per_atom": -0.102, "structure_is_from": "the Materials Project"}], "energy_above_that_mixture_meV_per_atom": 17}, "notes_on_the_results": {"notes": ["In a separate calculation of its elastic constants at 0 K, a strain lowered the structure's energy, so it came out mechanically unstable. These values are for it undistorted.", "The relaxed crystal is itself among the listed phases, one from Alexandria.", "No lower state came from starting with parallel spins."]}, "run_times": {"relaxation_and_ground_state": ["The learned potential PET-MAD, first guess at the structure, which DFT may not use (8 atoms): 11 s on 4 vCPUs (Intel Xeon).", "r²SCAN single point, 5 runs (8 atoms): from 6 s (100 k-points, spin-polarised) to 11 s (288 k-points, spin-polarised, light settings) on 4 vCPUs, summing to 40 s.", "r²SCAN relaxation (8 atoms, 400 k-points, 8 steps): 13 s on 4 vCPUs (AMD EPYC 9R45).", "r²SCAN single point with band energies (8 atoms, 400 k-points, bands at 184 k-points): 6 s on 16 vCPUs (AMD EPYC).", "Together these used 5.9 vCPU-minutes."]}}